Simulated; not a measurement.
{"fragment": "C2H4", "formula": "C2H4", "face": "ε-TaN(10-11)", "about": "Part of a network of reactions for the thermal atomic layer deposition of TaN on itself. The slab was cut from the crystal at rev-vdW-DF2's lattice (a = 5.210, c = 2.913 Å), and is 9.2 Å thick, with its lowest 58% of atoms held and N outermost. In rev-vdW-DF2 it had the lowest surface energy of 12 endings with the film's own formula, of 4 low-index faces that aren't polar, each in its smallest cell. In rev-vdW-DF2's tests of this slab with Cl, CO and an adatom, a finer k-mesh than the energies' moved an energy of adsorption by up to 0.02 eV (0.7%), a wider cell (where the site was the same) by 0.006 eV (0.3%), and more held layers by 0.03 eV (1.1%), where the percentages are of those energies' mean size. Vibrations are taken on a rigid slab, so by the reduced mass the stretch of a bond to one of its N, other than H's, can be a quarter or more too low. The film is taken to be this form of the crystal, though it may grow in another, or be amorphous.", "method": "Plane-wave PAW DFT. rev-vdW-DF2 made the structures and vibrations, from starts that learned potentials proposed, and r²SCAN+rVV10, optB88-vdW and RPBE are single points on those structures. optB88-vdW is close kin to rev-vdW-DF2, so their agreement shows little, and RPBE has no dispersion, so it binds large fragments too weakly. A star marks what is adsorbed. Each fragment is alone in its cell on a clean face, where a film that grows is crowded and rough. Energies are electronic, with no zero-point energy unless they say so. The slab is Ta48N48, with its lowest 56 atoms held, in a cell of 1.12 nm² by 25 Å, with a dipole correction. Its k-mesh is 2×2 shifted for structures and 3×3 shifted for energies, which are extrapolated from a Gaussian smearing of 0.2 eV. Each energy had a search for lower electronic states. rev-vdW-DF2's also tested for a magnet, and the other methods have spin only where it found one. Free molecules and solids were relaxed in rev-vdW-DF2 too, in cells and meshes of their own, and each method has one cutoff for them and the slab. Atoms count as bonded within 1.22 times the sum of their covalent radii plus 0.1 Å, and hollows of different stacking aren't told apart. Wavenumbers are with the slab held still, so by the reduced mass the stretch of a bond to one of its atoms is too low, by up to about half where that atom is much the lighter.", "search": "The learned potential PET-MAD relaxed 40 starts, which were made by docking it at random sites. It then tried 16 changes to the lowest. Another learned potential relaxed 96 more starts. DFT relaxed 3 of the proposed structures.", "known_errors": ["Against 9 binding energies of H, O and small molecules on Ru, Rh and Ir, derived from measurements, the mean absolute error was 0.33 eV (29% of the mean size) in rev-vdW-DF2, 0.49 (43%) in r²SCAN+rVV10, 0.33 (29%) in optB88-vdW and 0.29 (25%) in RPBE. In rev-vdW-DF2, all of them were too strong. RPBE's error is mostly that of NH₃ and two alkanes, which it binds too weakly or not at all. In rev-vdW-DF2, 7 differences between them of over 0.2 eV (0.61 on average) were 25% off, and 100% had the right sign. So rev-vdW-DF2 missed our pass mark (0.2 eV and 25%, with differences under 50% off and 85% right in sign). Trends between faces are barely tested. No measured case had a halogen, a precursor or a large ligand, or was on Mo or a compound.", "A random 75 early fragments were searched again, about three times as hard and from another seed. In rev-vdW-DF2 that found a state over 0.1 eV lower (3% of a mean formation energy) in 6 of them, by at most 0.8 eV. The larger ones among them had had about 50 to 65 starts on PET-MAD, where later ones have 112."], "adsorption_energy_eV": {"reaction": "C2H4(g) → C2H4*", "rev-vdW-DF2": -2.06, "r²SCAN+rVV10": -2.36, "optB88-vdW": -2.05, "RPBE": -1.3, "range": "1.06 eV, 55% of their mean size (0.31 eV without RPBE)", "signs": "agree"}, "formation_energy_eV": {"reaction": "2 CH4(g) → C2H4* + 2 H2(g)", "rev-vdW-DF2": 0.3, "r²SCAN+rVV10": 0.26, "optB88-vdW": 0.26, "RPBE": 1.13, "range": "0.87 eV, 178% of their mean size (0.04 eV without RPBE)", "signs": "agree"}, "desorption": {"about": "Whole, by detailed balance with an ideal gas, assuming that every collision sticks with no barrier, on 15 sites a nm². It may react sooner. The adsorbate's atoms vibrate harmonically on a rigid slab, with imaginary modes and those under 50 cm⁻¹ raised to that, which understates the entropy of what is loosely bound.", "°C": [200, 300, 400], "rev-vdW-DF2_zero_point_change_on_adsorbing_eV": 0.02, "free_energy_of_adsorption_at_10_Pa_eV": {"rev-vdW-DF2": [-0.85, -0.6, -0.35], "r²SCAN+rVV10": [-1.15, -0.9, -0.66], "optB88-vdW": [-0.84, -0.59, -0.35], "RPBE": [-0.09, 0.16, 0.4]}, "log10_rate_constant_per_s": {"rev-vdW-DF2": [-4.9, -1.1, 1.5], "r²SCAN+rVV10": [-8.1, -3.8, -0.8], "optB88-vdW": [-4.8, -1.1, 1.5], "RPBE": [3.2, 5.5, 7.1], "range": [11.3, 9.3, 7.9], "range_without_RPBE": [3.3, 2.7, 2.3]}}, "in_rev-vdW-DF2": {"bonded": "C to 2 Ta; C to 1 Ta", "bonds_to_the_slab_Å": {"C1–Ta(s)": [2.32, 2.54], "C4–Ta(s)": [2.16]}, "own_bonds_Å": {"C1–H2": 1.1, "C1–H3": 1.1, "C1–C4": 1.5, "C4–H5": 1.1, "C4–H6": 1.1}, "bader_charge_e": -0.76, "bader_charges_e": {"C1": -0.45, "H2": 0.02, "H3": 0.02, "C4": -0.38, "H5": 0.01, "H6": 0.03}, "work_function_eV": {"clean": 4.28, "with_it": 4.28}, "d_band_centre_of_the_bonded_atoms_when_clean_eV": 0.93, "largest_move_of_a_slab_atom_Å": 0.11, "wavenumbers_cm-1": "115 150 226 372 460 514 631 800 864 978 1031 1163 1350 1373 2963 2973 3024 3043", "poses_and_their_eV_above_it_on_the_structures_mesh": [["C to 2 Ta; C to 1 Ta", 0.0], ["C to 2 Ta (×2)", 0.02], ["C to 1 Ta; C to 2 Ta; H to 1 Ta", 0.49]], "structure_Å": "C1 0.00 0.00 1.08; H2 -0.24 -1.07 1.18; H3 0.97 0.21 1.54; C4 -1.14 0.88 1.51; H5 -2.09 0.36 1.71; H6 -0.92 1.61 2.30; Ta(s) 0.57 -0.99 -1.19; Ta(s) -0.67 1.60 -0.47"}, "run_times": ["a search for a fragment's poses with the learned potential PET-MAD (102 atoms): 149 s on 16 vCPUs (AMD EPYC).", "relaxations with a learned potential, and not DFT (102 atoms): 14 s on one shared H100.", "rev-vdW-DF2 relaxation of a slab, 4 runs (96 to 102 atoms): 72 to 503 s each on 16 vCPUs (AMD EPYC, Intel Xeon).", "rev-vdW-DF2 single point on a slab, with a search for lower electronic states, 4 runs (96 to 102 atoms): 51 to 1,028 s each on 16 vCPUs (AMD EPYC, Intel Xeon).", "r²SCAN+rVV10 single point on a slab, with a search for lower electronic states, 2 runs (96 to 102 atoms): 345 to 514 s each on 16 vCPUs (AMD EPYC, Intel Xeon).", "optB88-vdW single point on a slab, with a search for lower electronic states, 2 runs (96 to 102 atoms): 78 to 128 s each on 16 vCPUs (AMD EPYC).", "RPBE single point on a slab, with a search for lower electronic states, 2 runs (96 to 102 atoms): 92 to 153 s each on 16 vCPUs (Intel Xeon).", "rev-vdW-DF2 force constants of an adsorbate by finite differences in the DFT code (102 atoms): 1,994 s on 16 vCPUs (Intel Xeon)."]}